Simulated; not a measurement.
{"title": "On bare bixbyite In₂O₃(111), one In atom takes 3 Cl and then 1 TMEDA", "sort": "ligand addition", "process": "A model of a step in thermal atomic layer etching. Materials and reagents are varied systematically, so this pair needn't be a known or workable etch.", "surface": "bare bixbyite In₂O₃(111). The reacting atom is one of the top In atoms, chosen for its low coordination. It starts with 5 O as neighbours.", "notation": "Each energy is that of its equation's right side less the left, so it's negative where energy is released. What isn't in square brackets is a gas. TMEDA is tetramethylethylenediamine.", "series": [{"series": "On oxides, a metal atom takes 3 Cl and then 1 TMEDA", "what_changes": "the surface", "here": "bare bixbyite In₂O₃(111)"}, {"series": "On the (111) face of a bixbyite oxide, a metal atom takes 3 Cl and then 1 TMEDA", "what_changes": "the compound", "here": "In₂O₃"}, {"series": "On bare bixbyite In₂O₃(111), one In atom takes 3 Cl and then 1 of a neutral base", "what_changes": "the ligand", "here": "TMEDA"}], "method": {"slab": "The slab was cut from the bulk crystal, with 3 trilayers, of which the lowest is held. Its back is bare and relaxed. For this record DFT relaxed all but the 40 held atoms of the slab's 120 (In₄₈O₇₂), in a periodic cell of 14.32 by 14.32 Å at 120° (1.78 nm²) that is 27.5 Å high.", "dft": "Plane-wave PAW DFT in our DFT code, with a cutoff of 570 eV (around which the plane waves fade out), the Γ point alone, Gaussian smearing of 0.02 eV and a dipole correction. Each gas is one molecule in a box, at the same cutoff. Structures were converged on r²SCAN+rVV10's own forces, to 0.03 eV/Å unless a doubt says otherwise, by our optimiser, in which a learned potential only chooses the next point. Each energy is then a single point with a search for lower electronic states, magnetic ones included. The values in HSE06-D3(BJ), rev-vdW-DF2, RPBE and ωB97M-V are such single points on r²SCAN+rVV10's structures, and not those methods' own minima or saddles. RPBE has no dispersion term, so can put a state that dispersion binds, as it does a large adsorbed molecule, far too high.", "search": "Each changed surface was searched with the potential PET-MAD-S 1.6, learned from r²SCAN without spin, with D3(BJ) added, in 480 to 816 relaxations from random starts, short hot dynamics, ligands placed anew, hops of anions and hops of protons. Only forms in which every ligand is whole and bonded to the reacting atom, and no other metal atom has moved by over 1.6 Å, were counted. Those counts include a deeper search, from new starts and with more moves of anions, for the surface with 3 Cl on its In atom and 3 H on its O atoms, the surface with 3 Cl and 1 TMEDA on its In atom and 3 H on its O atoms and the surface without its In atom and with 3 H in its place. Some of its starts had the Cl and OH where other ligands' searches had put them. The vacancy was also searched without the limit on moves, which gained 0.1 eV at most. More starts were then made from these states' forms and their relatives' (with other ligands, or more or fewer, on this slab or a like one), and most were first relaxed and ranked with a second learned potential. Such a start led DFT to the given form of [the surface with 3 Cl on its In atom and 3 H on its O atoms]. This record's counts and times leave out that ranking, and the starts that weren't kept. Molecules' shapes and spins were searched with the learned potential OrbMol-v2. DFT relaxed the lowest one or few of each, and its own lowest is given. A lower form may exist.", "crystal": "The bulk crystal is In₂O₃ in the space group Ia-3, relaxed in r²SCAN+rVV10, with a 3×3×3 mesh of k-points."}, "known_errors": ["This sort of step hasn't been checked against measurements on surfaces.", "A search with twice the effort and another seed led DFT to a form of one of the changed surfaces over 0.1 eV lower in 11 of 46 repeated cases (by up to 1.33 eV). Those repeats were made without any deeper search. On halides, slabs with 1.5 to 2.1 times the atoms changed 12 cases' energies by 0.076 eV on average (2.1% of their mean size), and by at most 0.22. VASP, on the same structures and where it found the same total moments, changed 26 cases' energies by 0.035 eV on average (1.3% of their mean size), and by at most 0.18. A finer k-mesh changed 24 cases' energies by 0.007 eV on average (0.2% of their mean size), and by at most 0.08.", "With two or more ligands on the atom, one search alone can miss a far lower form. ", "Molecules and crystals passed our check of the changes between like cases, against measured or tabulated enthalpies, which include the vibrations that these energies lack. r²SCAN+rVV10's mean errors, with their shares of the enthalpies' mean size, were 0.17 eV (5%) for 19 sublimations of halides, 0.10 eV (9%) for 13 gaseous dimers and adducts, 0.31 eV (33%) for 9 gas reactions that each exchange two to four F for Cl (half of it from InF₃ alone) and 0.33 eV (35%) for 4 reactions that form gaseous acetylacetonates. In the first two groups its values mostly lie above the enthalpies. On r²SCAN+rVV10's structures the four shares were 4, 8, 50 and 52% in HSE06-D3(BJ); 11, 10, 39 and 46% in rev-vdW-DF2; 43, 42, 41 and 53% in RPBE; 4, 5, 35 and 24% in ωB97M-V.", "Energies are electronic ones, extrapolated to no smearing, with no zero-point, thermal or entropy terms and no spin–orbit coupling. They hold for this slab and coverage, and the slab's size wasn't varied for this case.", "These are differences between minima. No barrier was calculated, nor any decomposition of the ligands, and each gas is the one written molecule, though some would condense or form larger ones."], "values": [{"quantity": "energy to take up the last ligand", "definition": "[the surface with 3 Cl on its In atom and 3 H on its O atoms] + TMEDA → [the surface with 3 Cl and 1 TMEDA on its In atom and 3 H on its O atoms]", "eV": {"r²SCAN+rVV10": -1.2, "HSE06-D3(BJ)": -1.24, "rev-vdW-DF2": -1.25, "ωB97M-V": -1.25}}, {"quantity": "energy for the atom to leave with its ligands", "definition": "[the surface with 3 Cl and 1 TMEDA on its In atom and 3 H on its O atoms] → [the surface without its In atom and with 3 H in its place] + InCl₃(TMEDA)", "eV": {"r²SCAN+rVV10": 3.12, "HSE06-D3(BJ)": 3.12, "rev-vdW-DF2": 2.55, "RPBE": 0.6, "ωB97M-V": 3.19}, "agreement": "The 4 methods with dispersion agree on the sign, and span 0.64 eV, or 21% of r²SCAN+rVV10's value. RPBE, without dispersion, has the same sign as r²SCAN+rVV10."}, {"quantity": "energy of the whole removal from this site", "definition": "[the starting surface] + 3 HCl + TMEDA → [the surface without its In atom and with 3 H in its place] + InCl₃(TMEDA)", "eV": {"r²SCAN+rVV10": -3.32, "HSE06-D3(BJ)": -3.31, "rev-vdW-DF2": -3.02, "RPBE": -2.48, "ωB97M-V": -3.33}, "agreement": "The 4 methods with dispersion agree on the sign, and span 0.31 eV, or 9% of r²SCAN+rVV10's value. RPBE, without dispersion, has the same sign as r²SCAN+rVV10."}, {"quantity": "energy of the whole removal from the bulk crystal", "definition": "[one In atom's share of the bulk crystal] + 3 HCl + TMEDA → InCl₃(TMEDA) + 1.5 H₂O", "eV": {"r²SCAN+rVV10": -2.09, "HSE06-D3(BJ)": -2.17, "rev-vdW-DF2": -2.1, "RPBE": -2.17, "ωB97M-V": -2.15}, "agreement": "The 4 methods with dispersion agree on the sign, and span 0.08 eV, or 4% of r²SCAN+rVV10's value. RPBE, without dispersion, has the same sign as r²SCAN+rVV10."}], "notes": ["In the search for the surface with 3 Cl on its In atom and 3 H on its O atoms, the learned potential met a form 0.98 eV below the given one, in which a ligand was no longer bonded to the reacting atom, and which DFT didn't calculate. That form was passed over, so the state may be metastable.", "With 3 Cl, 3 of the surface's own O have changed site. That state's energy includes this, on which the methods can differ much.", "With 3 Cl, a ligand is mainly bonded to a neighbouring In atom.", "In the search for the surface with 3 Cl and 1 TMEDA on its In atom and 3 H on its O atoms, the learned potential met a form 0.81 eV below its own lowest, in which a ligand was no longer bonded to the reacting atom, and which DFT didn't calculate. That form was passed over, so the state may be metastable.", "With 3 Cl and 1 TMEDA, the In atom has moved 5.4 Å from its site, and is already partly removed."], "states": {"about": "All of these are r²SCAN+rVV10's, unless a key names another method. An atom's number is its place in the cell, and a bonded neighbour is any atom within about 1.3 times the sum of the covalent radii. A slab's gap and edges are those of the whole thin slab at its k-points, surface states and underside included, so they aren't the material's own. Where a molecule has no bound empty level, its LUMO is a state of its box. The dipole is the whole cell's, and is positive where its positive end is on top. Numbers differ from state to state. Positions are those of the reacting atom, its ligands and their bonded neighbours, or of the atoms around a vacancy, with the vacuum along +z.", "each": [{"state": "the starting surface", "formula": "In₄₈O₇₂", "bonded_neighbours_Å": {"In107": "O116 2.10, O78 2.13, O109 2.13, O110 2.15, O89 2.30"}, "bonds_that_tie_it_to_the_surface_Å": {"In107": [2.1, 2.13, 2.13, 2.15, 2.3]}, "bader_charges_e": {"In107": 1.91}, "gap_eV": {"r²SCAN+rVV10": 1.42, "HSE06-D3(BJ)": 2.39}, "band_edges_from_the_vacuum_eV": {"r²SCAN+rVV10": {"highest_filled": -6.51, "lowest_empty": -5.09}, "HSE06-D3(BJ)": {"highest_filled": -7.19, "lowest_empty": -4.8}}, "dipole_e_Å": 0.0, "positions_Å": "O78 5.51 3.12 10.99; O89 3.23 4.23 12.35; In107 5.17 3.21 13.09; O109 6.97 2.15 13.48; O110 5.53 5.29 13.48; O116 3.66 1.83 13.58"}, {"state": "the surface with 3 Cl on its In atom and 3 H on its O atoms", "formula": "In₄₈H₃O₇₂Cl₃", "other_starts_relaxed_by_dft_lie_higher_by_eV": [0.63, 0.97, 0.97, 1.12, 1.3, 1.31, 1.39], "bonded_neighbours_Å": {"In107": "O110 2.00, O78 2.12, O89 2.14, Cl124 2.54, Cl125 2.68", "H121": "O109 0.96", "H122": "O116 0.96", "H123": "O118 0.96"}, "bonds_that_tie_it_to_the_surface_Å": {"In107": [2.0, 2.12, 2.14]}, "ligands'_bonds_to_metal_atoms_Å": ["Cl: Cl124–In93 2.80, Cl124–In105 2.70, Cl124–In107 2.54", "Cl: Cl125–In102 2.52, Cl125–In107 2.68", "Cl: Cl126–In99 2.52, Cl126–In106 2.82, Cl126–In107 3.08"], "rise_from_its_starting_place_Å": 0.02, "bader_charges_e": {"In107": 1.84, "Cl124": -0.61, "Cl125": -0.64, "Cl126": -0.65, "sum over the ligands": -1.89}, "gap_eV": {"r²SCAN+rVV10": 1.5, "HSE06-D3(BJ)": 2.49}, "dipole_e_Å": 0.3}, {"state": "the surface with 3 Cl and 1 TMEDA on its In atom and 3 H on its O atoms", "formula": "In₄₈C₆H₁₉N₂O₇₂Cl₃", "other_starts_relaxed_by_dft_lie_higher_by_eV": [0.0, 0.18, 0.22, 0.47], "bonded_neighbours_Å": {"In107": "O113 2.14, N125 2.34, N130 2.37, Cl124 2.51, Cl149 2.58, Cl150 2.59", "H121": "O109 1.00", "H122": "O110 0.97", "H123": "O116 0.97"}, "bonds_that_tie_it_to_the_surface_Å": {"In107": [2.14]}, "ligands'_bonds_to_metal_atoms_Å": ["Cl: Cl124–In107 2.51", "TMEDA: N125–In107 2.34, N130–In107 2.37", "Cl: Cl149–In99 2.65, Cl149–In107 2.58", "Cl: Cl150–In96 3.02, Cl150–In107 2.59"], "rise_from_its_starting_place_Å": 2.5, "bader_charges_e": {"In107": 1.76, "Cl124": -0.68, "N125": -1.08, "N130": -1.07, "Cl149": -0.67, "Cl150": -0.69, "sum over the ligands": -1.73}, "gap_eV": {"r²SCAN+rVV10": 1.49, "HSE06-D3(BJ)": 2.47}, "band_edges_from_the_vacuum_eV": {"r²SCAN+rVV10": {"highest_filled": -4.82, "lowest_empty": -3.34}, "HSE06-D3(BJ)": {"highest_filled": -5.53, "lowest_empty": -3.06}}, "dipole_e_Å": 1.67, "positions_Å": "In96 5.40 -2.83 12.59; In99 7.17 0.04 12.84; In107 5.73 -1.60 15.59; O109 6.96 2.19 13.25; O110 5.51 5.57 13.59; O113 5.31 -0.88 13.62; O116 3.54 1.68 13.73; H121 6.44 2.57 12.49; H122 5.48 4.64 13.33; H123 4.28 2.21 13.39; Cl124 3.81 -3.21 15.36; N125 4.54 -0.05 16.87; C126 5.14 1.29 16.74; C127 3.11 0.04 16.49; C128 4.62 -0.54 18.26; C129 6.01 -1.04 18.62; N130 6.41 -2.19 17.79; C131 5.71 -3.42 18.19; C132 7.86 -2.41 17.94; H133 5.09 1.60 15.70; H134 4.58 2.00 17.36; H135 6.19 1.29 17.05; H136 3.03 0.56 15.54; H137 2.58 0.62 17.25; H138 2.68 -0.95 16.40; H139 3.89 -1.34 18.37; H140 4.33 0.26 18.95; H141 6.04 -1.32 19.68; H142 6.75 -0.25 18.47; H143 6.02 -4.23 17.53; H144 5.96 -3.68 19.23; H145 4.63 -3.31 18.09; H146 8.09 -2.64 18.99; H147 8.16 -3.25 17.31; H148 8.41 -1.52 17.63; Cl149 7.88 -0.19 15.38; Cl150 7.14 -3.67 14.91"}, {"state": "TMEDA", "formula": "C₆H₁₆N₂", "bader_charges_e": {"N6": -1.03}}, {"state": "the surface without its In atom and with 3 H in its place", "formula": "In₄₇H₃O₇₂", "other_starts_relaxed_by_dft_lie_higher_by_eV": [0.07, 0.17], "bonded_neighbours_Å": {"H120": "O108 1.00", "H121": "O109 0.97", "H122": "O115 0.96", "O108": "H120 1.00, In106 2.19, In99 2.20", "O78": "In60 2.15, In55 2.18, In63 2.21", "O89": "In102 2.10, In105 2.11, In63 2.19", "O109": "H121 0.97, In104 2.14, In102 2.18", "O115": "H122 0.96, In93 2.16, In105 2.16"}, "gap_eV": {"r²SCAN+rVV10": 1.46, "HSE06-D3(BJ)": 2.44}, "dipole_e_Å": 0.03, "positions_Å": "O78 5.58 3.09 11.04; O89 3.15 4.25 12.43; O108 6.95 2.18 13.29; O109 5.50 5.57 13.58; O115 3.37 1.67 13.91; H120 6.40 2.57 12.55; H121 5.46 4.63 13.36; H122 4.22 2.13 13.91"}, {"state": "InCl₃(TMEDA)", "formula": "InC₆H₁₆N₂Cl₃", "bonded_neighbours_Å": {"In1": "Cl4 2.38, Cl3 2.39, Cl2 2.40, N5 2.41, N10 2.42"}, "bader_charges_e": {"In1": 1.68, "Cl2": -0.64, "Cl3": -0.65, "Cl4": -0.64, "N5": -1.07, "N10": -1.07}, "homo_lumo_gap_eV": {"r²SCAN+rVV10": 4.94, "HSE06-D3(BJ)": 5.84}, "positions_Å": "In1 8.07 9.00 7.77; Cl2 7.56 10.62 6.08; Cl3 10.03 7.87 7.01; Cl4 6.00 7.82 7.86; N5 8.45 8.15 10.00; C6 7.30 8.40 10.88; C7 8.71 6.70 9.95; C8 9.65 8.86 10.45; C9 9.46 10.36 10.38; N10 9.09 10.80 9.01; C11 10.30 11.13 8.24; C12 8.22 11.99 9.08; H13 7.56 8.17 11.92; H14 6.98 9.44 10.82; H15 6.47 7.78 10.56; H16 9.57 6.51 9.32; H17 7.84 6.21 9.52; H18 8.89 6.32 10.96; H19 10.48 8.55 9.80; H20 9.91 8.58 11.48; H21 10.37 10.87 10.70; H22 8.66 10.67 11.06; H23 10.02 11.36 7.21; H24 10.81 12.00 8.69; H25 10.98 10.28 8.22; H26 8.72 12.80 9.62; H27 7.98 12.31 8.07; H28 7.29 11.74 9.59"}, {"state": "HCl", "formula": "HCl", "bonded_neighbours_Å": {"H1": "Cl2 1.28"}, "bader_charges_e": {"H1": 0.29, "Cl2": -0.29}}, {"state": "H₂O", "formula": "H₂O", "bonded_neighbours_Å": {"H1": "O2 0.96"}, "bader_charges_e": {"H1": 0.57, "O2": -1.14}}]}, "run_times": ["r²SCAN+rVV10 relaxation in our DFT code, with the learned potential PET-MAD choosing the steps, 23 runs (120 to 150 atoms): 43 to 231 s each on 16 vCPUs (AMD EPYC, AMD EPYC 9755, Intel Xeon).", "r²SCAN+rVV10 single point in our DFT code, with a search for lower electronic states, 23 runs (120 to 150 atoms): 70 to 396 s each on 16 vCPUs (AMD EPYC, AMD EPYC 9755, Intel Xeon).", "search for low forms with the learned potential PET-MAD and D3(BJ), 20 runs (122 to 150 atoms): 722 to 8,213 s each on 16 vCPUs (AMD EPYC, Intel Xeon).", "search for low forms with the learned potential PET-MAD and D3(BJ), 2 runs (120 to 122 atoms): 1,525 to 2,192 s each on 32 vCPUs (AMD EPYC).", "rev-vdW-DF2 single point in our DFT code, with a search for lower electronic states, 5 runs (120 to 150 atoms): 56 to 156 s each on 16 vCPUs (AMD EPYC, AMD EPYC 9755, Intel Xeon).", "RPBE single point in our DFT code, with a search for lower electronic states, 5 runs (120 to 150 atoms): 35 to 114 s each on 16 vCPUs (AMD EPYC, AMD EPYC 9755, Intel Xeon).", "HSE06-D3(BJ) single point in our DFT code, with a search for lower electronic states, 3 runs (120 to 126 atoms): 15 to 19 s each on one H100.", "ωB97M-V single point in our DFT code, with a search for lower electronic states, 2 runs (120 to 122 atoms): 31 to 50 s each on one H200.", "ωB97M-V single point in our DFT code, with a search for lower electronic states, 2 runs (122 to 126 atoms): 39 s each on one H100.", "HSE06-D3(BJ) single point in our DFT code, with a search for lower electronic states (150 atoms): 491 s on 16 vCPUs (AMD EPYC).", "a run of our DFT code that needed more memory (150 atoms): 1,393 s on 16 vCPUs (Intel Xeon).", "ωB97M-V single point in our DFT code, with a search for lower electronic states (150 atoms): 2,284 s on 32 vCPUs (Intel Xeon).", "search for a molecule's low forms with the learned potential OrbMol-v2, 4 runs (2 to 28 atoms): 8 to 60 s each on 8 vCPUs (AMD EPYC, Intel Xeon).", "r²SCAN+rVV10 relaxation of a molecule in our DFT code, with the learned potential OrbMol-v2 choosing the steps, 4 runs (2 to 28 atoms): 13 to 63 s each on 16 vCPUs (AMD EPYC, Intel Xeon).", "r²SCAN+rVV10 single point of a molecule in our DFT code, with a search for lower electronic states, 3 runs (2 to 24 atoms): 32 to 62 s each on 8 vCPUs (AMD EPYC).", "rev-vdW-DF2 single point of a molecule in our DFT code, with a search for lower electronic states, 3 runs (2 to 24 atoms): 18 to 32 s each on 8 vCPUs (AMD EPYC).", "RPBE single point of a molecule in our DFT code, with a search for lower electronic states, 3 runs (2 to 24 atoms): 9 to 18 s each on 8 vCPUs (AMD EPYC).", "HSE06-D3(BJ) single point of a molecule in our DFT code, with a search for lower electronic states, 2 runs (24 to 28 atoms): 14 to 15 s each on one H200.", "ωB97M-V single point of a molecule in our DFT code, with a search for lower electronic states, 2 runs (24 to 28 atoms): 26 to 30 s each on one H200.", "HSE06-D3(BJ) single point in our DFT code, with a search for lower electronic states (122 atoms): 17 s on one H200.", "r²SCAN+rVV10 single point of a molecule in our DFT code, with a search for lower electronic states (28 atoms): 65 s on 16 vCPUs (AMD EPYC).", "rev-vdW-DF2 single point of a molecule in our DFT code, with a search for lower electronic states (28 atoms): 40 s on 16 vCPUs (AMD EPYC).", "RPBE single point of a molecule in our DFT code, with a search for lower electronic states (28 atoms): 32 s on 16 vCPUs (AMD EPYC).", "HSE06-D3(BJ) single point of a molecule in our DFT code, with a search for lower electronic states, 2 runs (2 to 3 atoms): 17 to 20 s each on 8 vCPUs (AMD EPYC).", "ωB97M-V single point of a molecule in our DFT code, with a search for lower electronic states, 2 runs (2 to 3 atoms): 60 to 66 s each on 8 vCPUs (AMD EPYC).", "r²SCAN+rVV10 single point of the bulk crystal in our DFT code, with a search for lower electronic states (40 atoms): 20 s on 16 vCPUs (AMD EPYC).", "rev-vdW-DF2 single point of the bulk crystal in our DFT code, with a search for lower electronic states (40 atoms): 20 s on 16 vCPUs (Intel Xeon).", "RPBE single point of the bulk crystal in our DFT code, with a search for lower electronic states (40 atoms): 14 s on 16 vCPUs (Intel Xeon).", "HSE06-D3(BJ) single point of the bulk crystal in our DFT code, with a search for lower electronic states (40 atoms): 23 s on one H100.", "ωB97M-V single point of the bulk crystal in our DFT code, with a search for lower electronic states (40 atoms): 45 s on one H200."]}